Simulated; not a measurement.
{"formula": "Na4YNp3Se8", "space_group": "R-3m", "property": "orbital make-up of the electronic states", "method": {"name": "r²SCAN+rVV10, with Löwdin's projections of the states", "program": "our DFT code", "known_error": "In our tests on 61 crystals, our DFT code and VASP agreed within 0.05 eV on a centre and 1 point on a share nine times in ten, but another choice of orbitals often changes a share by 10 to 60% of itself, and typically moves a centre by 0.1 eV, or by 0.3 for an early metal's d and 0.7 for a metal's p."}, "notes": ["Our DFT code projects the states on free atoms' orbitals, made orthogonal by Löwdin's method, and our own script averages over energy, so counts and shares are approximate.", "A shell's centre is the mean energy of the middle 80% of its filled states, over all its element's atoms, and its marks are the means around their 10% and 90% points. Its count includes its share of the bonds, so a formally empty shell has one too.", "In reality the 5f states of Np are much changed by spin–orbit coupling and by correlation, which are left out, so their figures are only a rough guide.", "The shares of the highest filled and the lowest empty state are means over any states that are degenerate with them. Those within 0.3 eV can differ, since a flatter band nearby can outweigh that state.", "The rest of the states lies in shells that aren't named, such as most elements' outer s, or in no orbital, as between the atoms. Most metals' empty p shells aren't projected on, so their neighbours' counts and shares take in part of that weight.", "The d shells of Y and Np are wide enough to take in part of the neighbours' states, so their weight in the filled states can be too high.", "These states are calculated without spin–orbit coupling, which would split Se 4p.", "The remaining notes are on the crystal's structure and ground state.", "A partly filled 5f shell has several states in r²SCAN, and a calculation can end in one that is up to 0.1 eV per atom above the lowest, with another gap and another ranking of the magnetic orders.", "The ground state's moments on neptunium are the spins alone, without the orbital moments that spin–orbit coupling brings. The real moments on neptunium, and their order, may be quite different, or they may vanish.", "r²SCAN puts the filled 5f levels of neptunium too high and the empty ones too low, so the real gap may be much wider than r²SCAN's.", "r²SCAN+rVV10 can choose the wrong magnetic order, or give one to a crystal that really has none."], "caution": "The crystal's structure or ground state is in some doubt; see the notes after the results.", "values": {"filled_shells": {"Y 4d": {"electrons_per_atom": 1.7, "centre_eV": null, "lower_mark_eV": null, "upper_mark_eV": -2.1}, "Np 6d": {"electrons_per_atom": 2.0, "centre_eV": null, "lower_mark_eV": null, "upper_mark_eV": -2.3}, "Np 5f": {"electrons_per_atom": 4.2, "centre_eV": -0.69, "lower_mark_eV": -2.0, "upper_mark_eV": -0.3}, "Se 4p": {"electrons_per_atom": 4.8, "centre_eV": -2.99, "lower_mark_eV": -4.2, "upper_mark_eV": -2.1}}, "shares_within_0.3_eV_of_the_valence_band_top_percent": {"Np 5f": 77, "Se 4p": 18, "Np 6d": 3, "Y 4d": 1, "the rest": 1}, "shares_within_0.3_eV_of_the_conduction_band_bottom_percent": {"Np 6d": 55, "Y 4d": 16, "Np 5f": 10, "Se 4p": 10, "the rest": 9}, "shares_of_the_highest_filled_state_percent": {"Np 5f": 73, "Se 4p": 27, "the rest": 1}, "shares_of_the_lowest_empty_state_percent": {"Np 6d": 58, "Y 4d": 23, "Se 4p": 10, "the rest": 10}, "other_spins_edge_below_the_valence_band_top_eV": 1.69, "other_spins_edge_above_the_conduction_band_bottom_eV": 0.42, "top_and_bottom_have_opposite_spins": false}, "structure": {"cell": {"a": 8.428, "c": 20.504}, "sites": [["Na", "3a", 0, 0, 0], ["Na", "9e", 0.5, 0, 0], ["Y", "3b", 0, 0, 0.5], ["Np", "9d", 0.5, 0, 0.5], ["Se", "6c", 0, 0, 0.246], ["Se", "18h", 0.1635, 0.8365, 0.5788]], "relaxed_in": "r²SCAN+rVV10", "starting_structure": "a calculated one from the Alexandria database"}, "ground_state": {"method": "r²SCAN+rVV10", "program": "our DFT code", "energy_above_hull_meV_per_atom": 1, "magnetic_order": "ferromagnetic", "kind_of_order_is_decided_in_this_method": false}, "notes_on_the_results": {"notes": ["Part of Y 4d lies far down, among the s bands, which pull its lower mark down to −11.2 eV, and can pull its centre too, which comes out at −3.83 eV, so neither is given as a value.", "Part of Np 6d lies far down, among the s bands, which pull its lower mark down to −13.0 eV, and can pull its centre too, which comes out at −4.40 eV, so neither is given as a value.", "Energies are from the valence-band top, and states are counted down to −12 eV, or −17 for Y 4d, Np 6d and Se 4p. A shell may have gaps between its marks, so its centre is a mean and needn't be a level. Weight in a distant band can pull a mark far out, and the centre too.", "The remaining notes are on the crystal's structure and ground state.", "The magnetic order is undecided, since the lowest states are too close to rank with confidence.", "The gap depends on the order: in r²SCAN+rVV10 and on the same k-points, another state, with opposed spins and no net moment, has a gap that is 0.15 eV wider."]}, "run_times": {"this_property": ["Our DFT code, r²SCAN+rVV10 single point with density of states (16 atoms, 5×5×5 k-mesh, 8×8×8 k-mesh for the density of states, spin-polarised): 5.1 min on 16 vCPUs (Intel Xeon)."]}}